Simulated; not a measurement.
{"formula": "NaScSiS4", "space_group": "P2_1/m", "property": "refractive index and optical absorption", "method": {"name": "r²SCAN by independent particles, moved to HSE06's gap, without excitons, local fields, phonons or spin–orbit coupling", "program": "dft", "known_error": "In our tests on 54 crystals with direct gaps over 1.2 eV, it missed the refractive index measured below the gap by 3% on average, while Abbe numbers were about a quarter too high, and absorption near the edge was often only half the measured."}, "notes": ["The onsets share the error of HSE06's gap. In our tests on 150 semiconductors to which it gave 1 to 4 eV, HSE06 missed the measured gap by 0.3 eV on average, and was up to about 1 eV too narrow in ionic ones.", "Coordinates of k are in the reciprocal axes of the conventional cell.", "The remaining notes are on the crystal's structure and ground state.", "The gap in r²SCAN is typically 20 to 30% too narrow, by our tests."], "structure": {"cell": {"a": 6.165, "b": 6.577, "c": 7.724, "beta": 106.34}, "sites": [["Na", "2e", 0.2388, 0.25, 0.0571], ["Sc", "2e", 0.2186, 0.25, 0.5515], ["Si", "2e", 0.7541, 0.25, 0.6738], ["S", "2e", 0.5472, 0.25, 0.8452], ["S", "2e", 0.5471, 0.25, 0.4077], ["S", "4f", 0.0098, 0.504, 0.2818]], "relaxed_in": "r²SCAN", "starting_structure": "a calculated one from the Alexandria database"}, "values": {"refractive_index_at_long_wavelengths": 2.26, "electronic_permittivity": 5.11, "refractive_index_at_589_nm": 2.37, "refractive_index_at_589_nm_by_polarisation": {"nearly perpendicular to the ab plane": 2.31, "along b": 2.35, "at 7° from a": 2.45}, "birefringence_at_long_wavelengths": 0.114, "birefringence_at_589_nm": 0.139, "abbe_number": 15, "onset_of_direct_absorption_at_1_per_μm_eV": 3.23, "onset_above_band_gap_eV": 0.28, "onset_of_direct_absorption_at_10_per_μm_eV": 3.94, "direct_absorption_at_589_nm_per_μm": 0, "efficiency_of_an_ideal_solar_cell_0.5_μm_thick_by_direct_absorption_percent": 2.7}, "ground_state": {"method": "r²SCAN", "program": "dft", "energy_above_hull_meV_per_atom": 53, "magnetic_order": "none"}, "notes_on_the_results": {"notes": ["Every transition is moved up by 0.75 eV, which makes the least direct gap 3.01 eV, as in HSE06. The band gap in HSE06 is 2.94 eV, and without phonons nothing is absorbed between the two.", "The transition across r²SCAN's least direct gap, at a point near k = (0.45, 0, −0.3), is forbidden or nearly so: its Kane energy 2|p|²/m is under 0.01 eV. The first transition at that point whose mean Kane energy is 1 eV or more lies 1.81 eV higher.", "Some polarisation reaches 1 per μm at 3.11 eV, and at 3.70 eV all of them do, a spread of 0.58 eV. The first polarisation lies along b and the last nearly perpendicular to the ab plane, 90° apart.", "Up to 10 eV, the mean ε₂, smoothed by 0.1 eV, has a peak of 5.1 at 5.0 eV.", "Sunlight (AM1.5G) offers 2.2 mA/cm² above the band gap of 2.94 eV, of which a film 500 nm thick on a mirror, with no reflection at its front, absorbs 1.1 by direct transitions. With only the radiative loss of a perfect absorber with that gap, a film's efficiency would be 2.7%."]}, "run_times": {"this_property": ["HSE06 single point with band energies (14 atoms, 30 k-points, bands at 8 k-points): 23 s on 16 vCPUs (Intel Xeon).", "r²SCAN single point with independent-particle optics (14 atoms, 60 k-points, 115 bands, k·p interpolation between the k-points): 70 s on 4 vCPUs (Intel Xeon).", "r²SCAN single point with independent-particle optics (14 atoms, 60 k-points, 1 k-point for the optics, 34 empty bands): 25 s on 4 vCPUs (Intel Xeon).", "Together these used 12 vCPU-minutes."]}}